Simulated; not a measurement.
{"series": "Guests put into the same voids of amorphous Ta₄₀W₃₅Si₂₅, in which only the guest changes", "guest": "Ir", "host": "amorphous Ta₄₀W₃₅Si₂₅", "what": "One extra Ir atom, put in turn into each cell's roomiest void and the roomiest that lies 4.5 Å or more from that, and the lowest way that was found out of the place in which it comes to rest. That can be the site of a host atom, which it has pushed away. These are single hops, often uphill or with neighbours moving too, and not a path across the film.", "method": "Plane-wave PAW DFT in our DFT code, in neutral cells at the host's own lattice, with a Gaussian smearing of 0.1 eV and no vibrational terms. r²SCAN relaxed the atoms to about 0.025 eV/Å, and ran climbing-image elastic bands to 0.06, at the one k-point (¼, ¼, ¼) and without the program's default test that a top has only one unstable direction. Its energies are single points with a search for lower electronic states, on a shifted 2×2×2 mesh, with a smooth cutoff centred on 570 eV, and are extrapolated to no smearing. PBEsol and RPBE have the same structures, scaled to the host's volume in that functional, with no relaxation or search of their own, so a very low barrier can come out negative. They start from r²SCAN's state, or for a foreign guest from V to Ni afresh, with a moment on it.", "search": "The learned potential PET-MAD-S 1.6 let the guest fall, up to six times, to any lower state that it found within 2 Å or behind a barrier under 0.3 eV. It then pulled it in up to 16 directions until it rested in a well 2 Å or more away, and relaxed up to six of those paths. r²SCAN ran up to four of the lowest. From r²SCAN's start, another learned potential then made bands to up to 32 points around the guest, and r²SCAN ran up to three of the lowest. Where r²SCAN met a lower start, both searches proposed again from there, for up to six rounds in all. r²SCAN's lowest band from the last start that moves the guest 1.8 Å or more is given, with any that ends in a well preferred.", "definitions": "The solution energy is the cell's with the guest, less the host's and that of an atom of the guest's element. Where the host relaxed to a lower state once the guest was taken out, that state is the reference (host_settled_by_eV). The barrier is the path's top over its start, and the top over the element is the sum of those two. Any settling of the glass along the path counts in its top and end. An element's reference is its crystal, relaxed in each functional: face-centred cubic Ir. A rate is (kT/h) exp(−barrier/kT), with that prefactor assumed, for a guest that is already at the start. It ignores the hop back, and so is no rate of diffusion. Neighbours lie within 0.45 Å of the sum of the two covalent radii. Charges and volumes are Bader's, and are null where the program warned of unstable basins at or beside the guest, and for Be, whose charges proved erratic. Moments are Hirshfeld's, and in a host that is otherwise no magnet a small one on the cell alone may be an artefact. atoms_near lists those within 3.6 Å of the guest, by their x, y and z from it in Å. band is at the one k-point, and gives each image's distance of the guest from its start in Å, and its energy in eV. Of the other bands, an unfinished one was usually stopped as too high, so its top is no saddle, and one to no well ends under 0.05 eV below its top. band's_warnings are the program's own codes. estimated_change_at_a_relaxed_volume_eV comes from the pressures and the bulk modulus, and isn't included in any value.", "lab_check": "This missed its check. It rests on three loose measurements of Cu's activation energy, with a mark of 25% on average. The last probably includes the energy of solution, and our mean top over the element is 58% under it. We found no value that we could use for amorphous Ta–N, Ta–Si–N, Ti–Si–N, W–N or a carbide. In 32 scored cases in metallic glasses the same barrier was on average 53% off, and too low in all. So these single hops' barriers and rates shouldn't be taken for those of long-range diffusion. No solution energy was checked.", "known_errors": "Sites differ, so in nitrides and carbides a case's mean solution energy has a standard error of about 0.24 eV (34% of its typical size), and its mean barrier one of 0.23 eV (18%). In other hosts those are 0.16 eV (26%) and 0.18 eV (16%). A missed path leaves a barrier too high, and a missed site leaves a solution energy too high and usually its barrier too low. A settling of the glass that no run exposed counts as binding, and leaves a solution energy too low. The later rounds of the search lowered the first round's top by over 0.1 eV in 161 of 791 voids. In 5% of hops the motion across the top is chiefly the host's, so the barrier of the guest's own step may differ. In 15 cases, a search twice as hard from another seed moved 90 solution energies by a mean of 0.24 eV (31% of their mean size): 22 down and 14 up by over 0.1 eV, and at worst by 2.0. It moved 88 barriers by a mean of 0.29 eV (22% of their mean size): 22 down and 24 up by over 0.1 eV, and at worst by 2.5. It moved those 15 cases' mean barriers by a mean of 0.16 eV (12% of their mean size). Going from the one k-point to the mesh moved 1309 barriers of voids and vacancies by a mean of 0.05 eV (5% of their mean size), and a 3×3×3 mesh then moved 16 voids' barriers by a mean of 0.02 eV (1% of their mean size). VASP's r²SCAN, on the same structures, differed from 23 barriers by a mean of 0.005 eV (0.5% of their mean size). The test of a top's order left 13 voids' barriers unchanged, 12 of them in metallic glasses. Three more, in trial cells of nitrides, gave no comparison, as the repeat found a lower start. No larger cell was tried.", "the_host": {"cells": "3 periodic cells with no surface, chosen from four or five for a low energy and no strong Bragg peak, though so small a cell can be partly ordered or demixed. Learned potentials quenched them from the melt (NEP89, under 1 GPa, at about 4 and 60 K/ps). The learned PET-MAD-S 1.6 annealed each briefly and kept whichever of 570 or more local disturbances, swaps of unlike atoms among them, lowered it, and r²SCAN relaxed it to about zero stress. Such a glass can still settle further, and a deposited film can be more porous, less pure or crystalline.", "atoms_in_a_cell": {"Si": 25, "Ta": 40, "W": 35}, "in_r²SCAN_without_spin": {"density_g_cm3": 14.7, "one_cell's_rough_bulk_modulus_GPa": 240, "states_at_the_Fermi_level_per_eV_and_atom": 0.52, "mean_Bader_charges_e": {"Si": -0.92, "Ta": 0.78, "W": -0.23}}}, "over_the_voids": {"solution_energy_eV": {"count": 6, "mean": {"r²SCAN": -0.47, "PBEsol": -0.38, "RPBE": -0.39}, "r²SCAN's_range": [-0.68, -0.24], "r²SCAN's_standard_error": 0.08, "methods'_agreement_beyond_0.05_eV": {"on_each_member's_sign": {"agree": 6, "disagree": 0}, "on_each_pair's_order": {"agree": 13, "disagree": 0, "too_close_to_tell": 2}}}, "barrier_eV": {"count": 6, "mean": {"r²SCAN": 1.27, "PBEsol": 1.26, "RPBE": 1.21}, "r²SCAN's_range": [1.74], "r²SCAN's_standard_error": 0.18, "methods'_agreement_beyond_0.05_eV": {"on_each_member's_sign": {"agree": 6, "disagree": 0}, "on_each_pair's_order": {"agree": 12, "disagree": 0, "too_close_to_tell": 3}}}, "top_over_the_element_eV": {"count": 6, "mean": {"r²SCAN": 0.8, "PBEsol": 0.88, "RPBE": 0.82}, "r²SCAN's_range": [1.45], "r²SCAN's_standard_error": 0.22, "methods'_agreement_beyond_0.05_eV": {"on_each_member's_sign": {"agree": 6, "disagree": 0}, "on_each_pair's_order": {"agree": 14, "disagree": 0, "too_close_to_tell": 1}}}}, "voids": [{"cell": 1, "solution_energy_eV": {"PBEsol": -0.27, "RPBE": -0.31}, "top_over_the_element_eV": {"PBEsol": 0.23}, "end_over_start_eV": {"PBEsol": 0.14, "RPBE": 0.17}, "log10_of_the_hop's_rate_per_s": {"100 °C": {"r²SCAN": 6.1, "PBEsol": 6.2, "RPBE": 6.2, "spread": 0.1}, "400 °C": {"r²SCAN": 9.4, "PBEsol": 9.4, "RPBE": 9.4, "spread": 0.0}}, "in_r²SCAN": {"start's_distance_from_the_void_Å": 0.8, "at_the_start": {"neighbours": {"Si": {"count": 2, "shortest_Å": 2.28, "mean_Å": 2.31}, "Ta": {"count": 6, "shortest_Å": 2.51, "mean_Å": 2.97}, "W": {"count": 3, "shortest_Å": 2.57, "mean_Å": 2.72}}, "charge_e": -2.02, "volume_Å³": 20.5, "moment_μB": 0.0, "atoms_near": "Si 1.13 1.96 0.25; Si -0.83 -2.19 -0.18; Ta 2.23 -0.79 0.85; W -1.09 0.23 -2.32; W -2.64 -0.44 -0.15; Ta 0.99 -1.70 -2.09; Ta -1.55 2.41 0.32; W 0.73 1.07 2.60; Ta -0.73 -1.56 2.44; Ta 2.38 0.76 -1.90; Si -2.19 0.60 2.24; Ta 0.18 2.74 -2.05"}, "host_atoms_displaced_over_1_Å_at_the_start": {}, "rise_in_the_cell's_pressure_on_insertion_GPa": 2.08, "estimated_change_at_a_relaxed_volume_eV": {"solution_energy": -0.09, "barrier": -0.01}, "at_the_top": {"neighbours": {"Si": {"count": 2, "shortest_Å": 2.36, "mean_Å": 2.48}, "Ta": {"count": 4, "shortest_Å": 2.5, "mean_Å": 2.75}, "W": {"count": 3, "shortest_Å": 2.57, "mean_Å": 2.73}}, "charge_e": -1.73, "volume_Å³": 20.8, "moment_μB": 0.0, "atoms_near": "Si 1.19 2.03 -0.19; Ta 2.36 -0.45 0.69; W -2.53 0.25 -0.37; Si -1.65 -2.01 -0.11; Ta 0.99 -1.30 -2.10; Ta -0.57 -1.18 2.37; W -0.85 0.75 -2.47; W 0.94 1.39 2.37; Ta -1.38 2.79 0.11; Si -2.03 1.07 2.13"}, "moving_most_across_the_top": "Si, 2.6 Å from the guest", "at_the_end": {"neighbours": {"Si": {"count": 3, "shortest_Å": 2.3, "mean_Å": 2.52}, "Ta": {"count": 5, "shortest_Å": 2.59, "mean_Å": 2.76}, "W": {"count": 2, "shortest_Å": 2.81, "mean_Å": 2.99}}, "charge_e": -1.78, "volume_Å³": 21.1, "moment_μB": 0.0}, "jump_Å": 2.15, "neighbours_left_behind": 5, "other_atoms_that_moved_over_1_Å": ["Si 1.6"], "band": [[0.0, 0.0], [0.2, 0.11], [0.3, 0.39], [0.5], [0.6, 0.58], [0.8, 0.54], [1.2, 0.45], [1.6, 0.36], [2.0, 0.25], [2.1, 0.3], [2.1, 0.22]], "other_bands'_tops_eV": ["0.63", "0.63", "0.63", "2.34 (unfinished)"], "moved_with_spin": false, "rise_in_the_cell's_pressure_from_start_to_top_GPa": 0.16}}, {"cell": 1, "doubts": ["Some of these results are doubtful; see the notes after them."], "solution_energy_eV": {"r²SCAN": -0.66, "PBEsol": -0.52, "RPBE": -0.54}, "barrier_eV": {"r²SCAN": 1.24, "PBEsol": 1.22, "RPBE": 1.23}, "top_over_the_element_eV": {"r²SCAN": 0.58, "PBEsol": 0.7, "RPBE": 0.69}, "end_over_start_eV": {"r²SCAN": -0.52, "PBEsol": -0.48, "RPBE": -0.36}, "log10_of_the_hop's_rate_per_s": {"100 °C": {"r²SCAN": -3.8, "PBEsol": -3.6, "RPBE": -3.7, "spread": 0.2}, "400 °C": {"r²SCAN": 3.9, "PBEsol": 4.0, "RPBE": 3.9, "spread": 0.1}}, "in_r²SCAN": {"start's_distance_from_the_void_Å": 0.7, "at_the_start": {"neighbours": {"Si": {"count": 3, "shortest_Å": 2.28, "mean_Å": 2.35}, "Ta": {"count": 4, "shortest_Å": 2.51, "mean_Å": 2.83}, "W": {"count": 5, "shortest_Å": 2.81, "mean_Å": 2.99}}, "charge_e": -2.16, "volume_Å³": 20.4, "moment_μB": 0.0, "atoms_near": "Si -0.97 -1.46 -1.45; Si 0.09 -1.36 1.83; Si -0.52 2.41 0.48; Ta 1.57 1.64 -1.08; Ta -1.88 1.24 -1.61; W -2.06 0.86 1.70; W 2.03 -1.16 -1.66; W 0.47 1.13 2.72; Ta 0.67 -2.93 -0.15; Ta 2.68 -0.72 1.24; W -2.48 -1.58 0.82; W 0.07 -0.03 -3.22; Si 2.54 1.90 1.33"}, "host_atoms_displaced_over_1_Å_at_the_start": {}, "rise_in_the_cell's_pressure_on_insertion_GPa": 1.76, "estimated_change_at_a_relaxed_volume_eV": {"solution_energy": -0.06, "barrier": 0.0}, "at_the_top": {"neighbours": {"Si": {"count": 3, "shortest_Å": 2.27, "mean_Å": 2.38}, "Ta": {"count": 4, "shortest_Å": 2.51, "mean_Å": 2.88}, "W": {"count": 5, "shortest_Å": 2.8, "mean_Å": 2.96}}, "charge_e": -2.1, "volume_Å³": 20.4, "moment_μB": 0.0, "atoms_near": "Si -0.81 -1.56 -1.43; Si 0.10 -1.44 1.80; Ta 1.62 1.64 -1.00; Si -0.65 2.45 0.42; Ta -2.26 0.71 -1.44; W -2.06 0.81 1.71; W 2.03 -1.21 -1.63; W 0.50 1.07 2.65; Ta 2.65 -0.79 1.23; W -2.43 -1.66 0.86; W 0.04 0.09 -3.15; Ta 0.70 -3.12 -0.17; Si 2.64 1.83 1.33"}, "moving_most_across_the_top": "Si, 5.4 Å from the guest", "at_the_end": {"neighbours": {"Si": {"count": 3, "shortest_Å": 2.42, "mean_Å": 2.65}, "Ta": {"count": 5, "shortest_Å": 2.65, "mean_Å": 2.79}, "W": {"count": 2, "shortest_Å": 2.56, "mean_Å": 2.74}}, "charge_e": -1.59, "volume_Å³": 20.5, "moment_μB": 0.0}, "jump_Å": 2.92, "neighbours_left_behind": 8, "other_atoms_that_moved_over_1_Å": ["Ta 1.8", "Si 1.7", "W 1.0"], "band": [[0.0, 0.0], [0.0, 0.22], [0.1, 0.47], [0.0, 1.19], [0.1, 0.78], [0.4, 0.72], [1.1, 0.78], [1.7, 0.18], [2.1, 0.38], [2.7, -0.1], [2.9, -0.4]], "other_bands'_tops_eV": ["2.20", "2.34 (unfinished)", "2.34 (unfinished)", "2.68 (unfinished)"], "moved_with_spin": false, "rise_in_the_cell's_pressure_from_start_to_top_GPa": 0.05}, "notes_on_the_results": {"doubts": ["The motion across the top is chiefly that of other atoms, so the barrier of the hopping atom's own step may differ."]}}, {"cell": 2, "solution_energy_eV": {"r²SCAN": -0.28, "PBEsol": -0.2, "RPBE": -0.23}, "barrier_eV": {"r²SCAN": 1.74, "PBEsol": 1.72, "RPBE": 1.58}, "top_over_the_element_eV": {"r²SCAN": 1.45, "PBEsol": 1.52, "RPBE": 1.36}, "end_over_start_eV": {"r²SCAN": 1.31, "PBEsol": 1.33, "RPBE": 1.18}, "log10_of_the_hop's_rate_per_s": {"100 °C": {"r²SCAN": -10.6, "PBEsol": -10.4, "RPBE": -8.5, "spread": 2.1}, "400 °C": {"r²SCAN": 0.1, "PBEsol": 0.2, "RPBE": 1.3, "spread": 1.2}}, "in_r²SCAN": {"start's_distance_from_the_void_Å": 0.5, "at_the_start": {"neighbours": {"Si": {"count": 3, "shortest_Å": 2.43, "mean_Å": 2.62}, "Ta": {"count": 4, "shortest_Å": 2.48, "mean_Å": 2.59}, "W": {"count": 4, "shortest_Å": 2.82, "mean_Å": 2.95}}, "charge_e": null, "moment_μB": 0.0, "atoms_near": "Si -1.04 1.85 -1.19; Ta 1.64 1.15 -1.46; Ta -0.18 -2.52 -0.27; Ta 0.38 -0.44 2.50; Si -2.18 -0.89 1.14; Ta -2.15 -0.61 -1.67; Si 0.23 -1.04 -2.59; W -1.58 1.64 1.66; W 0.97 2.36 1.24; W 2.83 0.38 1.02; W 2.46 -1.52 -1.12; Si 2.01 -2.13 1.25"}, "host_atoms_displaced_over_1_Å_at_the_start": {}, "rise_in_the_cell's_pressure_on_insertion_GPa": 2.02, "estimated_change_at_a_relaxed_volume_eV": {"solution_energy": -0.09, "barrier": -0.07}, "at_the_top": {"neighbours": {"Si": {"count": 1, "shortest_Å": 2.46, "mean_Å": 2.46}, "Ta": {"count": 4, "shortest_Å": 2.43, "mean_Å": 3.0}, "W": {"count": 5, "shortest_Å": 2.51, "mean_Å": 2.66}}, "charge_e": -1.59, "volume_Å³": 19.7, "moment_μB": 0.0, "atoms_near": "Ta 0.97 -0.78 -2.08; Si -1.55 0.42 -1.86; W 0.94 1.35 1.89; W -2.08 0.22 1.48; W 2.30 -1.13 0.49; Ta -0.11 -1.89 1.93; W 0.42 2.08 -1.80; W -1.56 2.38 -0.06; Ta 2.89 1.56 -0.57; Si -2.65 -2.23 0.63; Ta -0.44 -3.40 -0.83"}, "moving_most_across_the_top": "the guest", "at_the_end": {"neighbours": {"Si": {"count": 1, "shortest_Å": 2.68, "mean_Å": 2.68}, "Ta": {"count": 5, "shortest_Å": 2.57, "mean_Å": 3.03}, "W": {"count": 5, "shortest_Å": 2.39, "mean_Å": 2.6}}, "charge_e": -1.49, "volume_Å³": 19.1, "moment_μB": 0.0}, "jump_Å": 2.36, "neighbours_left_behind": 5, "other_atoms_that_moved_over_1_Å": ["W 1.8", "Si 1.2"], "band": [[0.0, 0.0], [0.3, 0.25], [0.7, 0.32], [0.9, 0.26], [0.9, 0.56], [0.9, 0.96], [1.2, 1.42], [1.6, 1.81], [2.0, 1.67], [2.2, 1.55], [2.4, 1.44]], "other_bands'_tops_eV": ["1.81", "2.04 (unfinished)", "2.46 (unfinished)", "2.68 (unfinished)", "2.95 (unfinished)", "3.23 (unfinished)"], "moved_with_spin": false, "rise_in_the_cell's_pressure_from_start_to_top_GPa": 0.68}}, {"cell": 2, "solution_energy_eV": {"r²SCAN": -0.24, "PBEsol": -0.15, "RPBE": -0.21}, "barrier_eV": {"r²SCAN": 1.65, "PBEsol": 1.59, "RPBE": 1.51}, "top_over_the_element_eV": {"r²SCAN": 1.41, "PBEsol": 1.44, "RPBE": 1.3}, "end_over_start_eV": {"r²SCAN": 0.93, "PBEsol": 1.0, "RPBE": 0.85}, "log10_of_the_hop's_rate_per_s": {"100 °C": {"r²SCAN": -9.5, "PBEsol": -8.6, "RPBE": -7.4, "spread": 2.1}, "400 °C": {"r²SCAN": 0.8, "PBEsol": 1.2, "RPBE": 1.9, "spread": 1.1}}, "in_r²SCAN": {"start's_distance_from_the_void_Å": 0.4, "at_the_start": {"neighbours": {"Si": {"count": 3, "shortest_Å": 2.4, "mean_Å": 2.5}, "Ta": {"count": 6, "shortest_Å": 2.5, "mean_Å": 2.83}, "W": {"count": 1, "shortest_Å": 2.58, "mean_Å": 2.58}}, "charge_e": -1.93, "volume_Å³": 20.6, "moment_μB": 0.0, "atoms_near": "Si 1.69 -1.14 -1.25; Ta -1.53 1.25 -1.53; Si -0.48 2.32 0.91; Si -2.45 -0.77 -0.18; W 2.23 1.27 0.25; Ta -1.45 0.11 2.21; Ta -0.29 -2.67 0.32; Ta 1.82 -1.04 1.86; Ta -0.69 -1.58 -2.43; Ta 1.21 0.97 -2.93; Si 0.63 2.97 -1.41"}, "host_atoms_displaced_over_1_Å_at_the_start": {}, "rise_in_the_cell's_pressure_on_insertion_GPa": 2.3, "estimated_change_at_a_relaxed_volume_eV": {"solution_energy": -0.11, "barrier": -0.04}, "at_the_top": {"neighbours": {"Si": {"count": 3, "shortest_Å": 2.51, "mean_Å": 2.64}, "Ta": {"count": 5, "shortest_Å": 2.46, "mean_Å": 2.82}, "W": {"count": 2, "shortest_Å": 2.53, "mean_Å": 2.87}}, "charge_e": -1.66, "volume_Å³": 20.6, "moment_μB": 0.0, "atoms_near": "Ta -2.18 0.02 1.15; Ta 1.95 -1.21 0.95; Si -1.16 2.22 -0.01; W 1.83 1.34 -1.13; Si 1.12 -1.05 -2.14; Si 0.78 0.30 2.64; Ta -0.68 -2.59 -0.78; Ta -1.33 0.71 -2.39; W -0.69 -1.93 2.46; Si -2.98 -1.01 -1.30; Ta 2.92 1.42 1.41; Ta 0.43 2.98 1.92"}, "moving_most_across_the_top": "the guest", "at_the_end": {"neighbours": {"Si": {"count": 2, "shortest_Å": 2.31, "mean_Å": 2.32}, "Ta": {"count": 6, "shortest_Å": 2.51, "mean_Å": 2.82}, "W": {"count": 2, "shortest_Å": 2.7, "mean_Å": 2.94}}, "charge_e": -2.17, "volume_Å³": 21.8, "moment_μB": 0.0}, "jump_Å": 2.39, "neighbours_left_behind": 5, "other_atoms_that_moved_over_1_Å": ["Ta 1.1"], "band": [[0.0, 0.0], [0.1, 0.09], [0.5, 0.43], [0.8, 1.02], [0.9, 1.18], [1.2, 1.62], [1.6, 1.5], [2.1, 1.21], [2.3, 1.02], [2.4, 0.88]], "other_bands'_tops_eV": ["1.62", "1.89 (unfinished)", "1.89 (unfinished)", "2.17 (unfinished)", "2.17 (unfinished)"], "moved_with_spin": false, "rise_in_the_cell's_pressure_from_start_to_top_GPa": 0.41}}, {"cell": 3, "doubts": ["Some of these results are doubtful; see the notes after them."], "solution_energy_eV": {"r²SCAN": -0.68, "PBEsol": -0.69, "RPBE": -0.61}, "barrier_eV": {"r²SCAN": 1.2, "PBEsol": 1.2, "RPBE": 1.22}, "top_over_the_element_eV": {"r²SCAN": 0.53, "PBEsol": 0.51, "RPBE": 0.61}, "end_over_start_eV": {"r²SCAN": 0.71, "PBEsol": 0.78, "RPBE": 0.71}, "log10_of_the_hop's_rate_per_s": {"100 °C": {"r²SCAN": -3.4, "PBEsol": -3.3, "RPBE": -3.5, "spread": 0.2}, "400 °C": {"r²SCAN": 4.1, "PBEsol": 4.2, "RPBE": 4.0, "spread": 0.2}}, "host_settled_by_eV": {"r²SCAN": 0.33}, "in_r²SCAN": {"start's_distance_from_the_void_Å": 1.2, "at_the_start": {"neighbours": {"Si": {"count": 3, "shortest_Å": 2.69, "mean_Å": 2.7}, "Ta": {"count": 5, "shortest_Å": 2.49, "mean_Å": 2.69}, "W": {"count": 2, "shortest_Å": 2.95, "mean_Å": 3.06}}, "charge_e": -1.63, "volume_Å³": 21.1, "moment_μB": 0.0, "atoms_near": "Ta 1.39 0.97 -1.83; Ta -2.41 0.69 0.42; Ta 0.64 -1.52 2.02; Si -0.73 2.54 -0.50; Ta 0.59 -2.48 -0.87; Si -1.85 -1.30 -1.46; Si 1.46 2.22 0.55; W 2.85 -0.74 0.22; Ta -0.22 1.78 2.57; W -1.36 1.20 -2.59; Si -1.43 -0.40 3.18; Si 2.12 0.62 2.77"}, "host_atoms_displaced_over_1_Å_at_the_start": {}, "rise_in_the_cell's_pressure_on_insertion_GPa": 1.5, "estimated_change_at_a_relaxed_volume_eV": {"solution_energy": -0.07, "barrier": 0.0}, "at_the_top": {"neighbours": {"Si": {"count": 2, "shortest_Å": 2.24, "mean_Å": 2.29}, "Ta": {"count": 5, "shortest_Å": 2.51, "mean_Å": 2.78}, "W": {"count": 2, "shortest_Å": 2.67, "mean_Å": 2.8}}, "charge_e": -2.23, "volume_Å³": 22.1, "moment_μB": 0.0, "atoms_near": "Si 2.00 0.45 0.92; Si -1.69 0.68 -1.47; Ta -1.86 -1.48 0.81; Ta 1.84 -1.01 -1.42; W -1.96 1.48 1.05; Ta 1.22 2.12 -1.51; Ta 0.18 -0.03 2.88; W -0.75 -1.40 -2.46; Ta 0.53 2.62 1.54"}, "moving_most_across_the_top": "Si, 2.3 Å from the guest", "at_the_end": {"neighbours": {"Si": {"count": 2, "shortest_Å": 2.34, "mean_Å": 2.38}, "Ta": {"count": 5, "shortest_Å": 2.56, "mean_Å": 2.85}, "W": {"count": 3, "shortest_Å": 2.53, "mean_Å": 2.75}}, "charge_e": -1.99, "volume_Å³": 21.2, "moment_μB": 0.0}, "jump_Å": 2.55, "neighbours_left_behind": 4, "other_atoms_that_moved_over_1_Å": ["Si 2.3", "Ta 1.4"], "band": [[0.0, 0.0], [0.1, 0.19], [0.2, 0.55], [0.2, 0.65], [0.4, 0.56], [0.6, 0.64], [1.0, 0.99], [1.5, 0.97], [1.9], [2.3, 0.83], [2.5, 0.73]], "other_bands'_tops_eV": ["1.06", "1.34", "1.96 (unfinished)", "1.97 (unfinished)", "2.15 (unfinished)", "2.31 (unfinished)"], "moved_with_spin": false, "rise_in_the_cell's_pressure_from_start_to_top_GPa": -0.04}, "notes_on_the_results": {"doubts": ["The host settled by 0.3 eV around this guest, so its cell is no longer quite the one that other guests met."]}}, {"cell": 3, "doubts": ["Some of these results are doubtful; see the notes after them."], "solution_energy_eV": {"r²SCAN": -0.54, "PBEsol": -0.47}, "barrier_eV": {"r²SCAN": 1.29, "PBEsol": 1.31, "RPBE": 1.24}, "top_over_the_element_eV": {"r²SCAN": 0.75, "PBEsol": 0.85, "RPBE": 0.8}, "end_over_start_eV": {"r²SCAN": 1.05, "PBEsol": 1.07, "RPBE": 1.03}, "log10_of_the_hop's_rate_per_s": {"100 °C": {"r²SCAN": -4.5, "PBEsol": -4.9, "RPBE": -3.9, "spread": 1.0}, "400 °C": {"r²SCAN": 3.5, "PBEsol": 3.3, "RPBE": 3.8, "spread": 0.5}}, "host_settled_by_eV": {"r²SCAN": 0.33}, "in_r²SCAN": {"start's_distance_from_the_void_Å": 0.6, "at_the_start": {"neighbours": {"Si": {"count": 3, "shortest_Å": 2.29, "mean_Å": 2.35}, "Ta": {"count": 4, "shortest_Å": 2.59, "mean_Å": 2.79}, "W": {"count": 4, "shortest_Å": 2.86, "mean_Å": 3.08}}, "charge_e": -2.19, "volume_Å³": 21.0, "moment_μB": 0.0, "atoms_near": "Si 0.45 -0.72 -2.13; Si 0.61 2.03 1.00; Si 0.52 -0.07 2.35; Ta -2.00 -0.22 1.64; Ta 1.37 -2.11 0.65; Ta -0.65 1.79 -2.01; W -2.28 -0.51 -1.65; W 2.13 1.61 -1.19; Ta -1.55 -2.79 -0.13; W 3.02 0.30 1.15; W -1.74 2.70 0.75"}, "host_atoms_displaced_over_1_Å_at_the_start": {}, "rise_in_the_cell's_pressure_on_insertion_GPa": 1.68, "estimated_change_at_a_relaxed_volume_eV": {"solution_energy": -0.08, "barrier": -0.04}, "at_the_top": {"neighbours": {"Si": {"count": 2, "shortest_Å": 2.36, "mean_Å": 2.65}, "Ta": {"count": 5, "shortest_Å": 2.49, "mean_Å": 2.81}, "W": {"count": 3, "shortest_Å": 2.62, "mean_Å": 2.94}}, "charge_e": -1.73, "volume_Å³": 20.9, "moment_μB": 0.0, "atoms_near": "Si 1.22 0.70 -1.90; Ta 2.32 -0.61 0.66; Ta -1.44 -2.08 -0.08; Ta -1.27 1.40 1.71; W -1.89 0.75 -1.66; Si 1.30 1.31 2.28; W 1.49 -1.96 -1.68; Ta 0.32 -1.40 2.69; W -0.82 -1.31 -2.83; Si 0.74 3.05 0.72; Si -3.31 0.00 0.15; Ta -0.22 2.93 -1.74"}, "moving_most_across_the_top": "the guest", "at_the_end": {"neighbours": {"Si": {"count": 1, "shortest_Å": 2.48, "mean_Å": 2.48}, "Ta": {"count": 5, "shortest_Å": 2.46, "mean_Å": 2.74}, "W": {"count": 3, "shortest_Å": 2.67, "mean_Å": 2.82}}, "charge_e": -1.69, "volume_Å³": 20.6, "moment_μB": 0.0}, "jump_Å": 1.92, "neighbours_left_behind": 6, "other_atoms_that_moved_over_1_Å": ["Ta 1.1"], "band": [[0.0, 0.0], [0.2, 0.05], [0.5, 0.06], [0.6, 0.36], [1.0, 1.05], [1.4, 1.33], [1.7, 1.21], [1.9, 1.14]], "other_bands'_tops_eV": ["1.74", "1.74", "2.05 (unfinished)", "2.34 (unfinished)", "2.55 (unfinished)", "2.55 (unfinished)"], "moved_with_spin": false, "rise_in_the_cell's_pressure_from_start_to_top_GPa": 0.46}, "notes_on_the_results": {"doubts": ["The host settled by 0.3 eV around this guest, so its cell is no longer quite the one that other guests met."]}}], "run_times": ["a search for paths on the learned potential PET-MAD-S 1.6 (101 atoms): 2,642 s on 16 vCPUs (AMD EPYC).", "r²SCAN relaxations and elastic bands in our DFT code, for a guest in a void, 6 runs (101 atoms): 1,074 to 2,117 s each on 16 vCPUs (AMD EPYC).", "searches for saddles and their ends with a learned potential, and not DFT, 8 runs (101 atoms): 71 to 201 s each on one shared H100.", "r²SCAN relaxations and elastic bands in our DFT code, for a guest in a void, 12 runs (101 atoms): 42 to 117 s each on one H200.", "a search for paths on the learned potential PET-MAD-S 1.6, 4 runs (101 atoms): 1,866 to 3,129 s each on 4 vCPUs (AMD EPYC).", "searches for lower electronic states, and single points in r²SCAN, PBEsol and RPBE, in our DFT code, 8 runs (100 to 101 atoms): 40 to 136 s each on one H200.", "r²SCAN relaxation of an element's crystal in our DFT code (1 atoms): 9 s on 8 vCPUs (AMD EPYC).", "PBEsol relaxation of an element's crystal in our DFT code (1 atoms): 7 s on 8 vCPUs (AMD EPYC).", "RPBE relaxation of an element's crystal in our DFT code (1 atoms): 7 s on 8 vCPUs (AMD EPYC).", "searches for lower electronic states, and single points in r²SCAN, PBEsol and RPBE, in our DFT code, 3 runs (100 atoms): 1,414 to 1,726 s each on 16 vCPUs (AMD EPYC)."]}